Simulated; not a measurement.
{"formula": "CuZr4Te8", "space_group": "F-43m", "property": "electric field gradients and quadrupole couplings", "method": {"name": "r²SCAN+rVV10", "program": "dft", "known_error": "In our tests on 74 crystals, 83 quadrupole couplings of various elements lay typically 10% from the measured ones, and within 25% four times in five, though small ones can be far off."}, "notes": ["The gradients are for atoms at rest. Vzz is the tensor's principal value of largest size. A coupling is the size of eQVzz/h, for the isotope's tabulated quadrupole moment Q (Stone, IAEA, INDC(NDS)-0833, 2021). A site's number counts its element's sites in the structure's order.", "Spin–orbit coupling is left out, which can move the gradients at and beside Te. In our tests it moved some heavy elements' by next to nothing, and Bi's in Bi₂Se₃ by over half."], "caution": "Some of these results are doubtful; see the notes after them.", "values": {"sites": {"Cu": {"Vzz_1e21_V_per_m2": 0.0}, "Zr": {"Vzz_1e21_V_per_m2": 3.28, "asymmetry": 0.0, "Vzz_axis": "along ⟨111⟩", "isotope": "91Zr", "quadrupole_coupling_size_MHz": 14.0, "highest_NQR_line_MHz": 4.19}, "Te1": {"Vzz_1e21_V_per_m2": 3.49, "asymmetry": 0.0}, "Te2": {"Vzz_1e21_V_per_m2": -1.25, "asymmetry": 0.0}}}, "structure": {"cell": {"a": 11.574}, "sites": [["Cu", "4a", 0, 0, 0], ["Zr", "16e", 0.3794, 0.3794, 0.3794], ["Te", "16e", 0.1261, 0.1261, 0.1261], ["Te", "16e", 0.6289, 0.6289, 0.6289]], "relaxed_in": "r²SCAN+rVV10", "starting_structure": "a calculated one, made by putting other elements into a structure from the Materials Project or the Crystallography Open Database and relaxing it with the learned potential PET-OMat"}, "ground_state": {"method": "r²SCAN+rVV10", "program": "dft", "energy_above_hull_meV_per_atom": 39, "magnetic_order": "none"}, "notes_on_the_results": {"notes": ["Among the atoms of Zr, Vzz lies along 4 different directions.", "At Te1 and Te2, a coarser mesh of k-points may change the gradient by up to a quarter, or by 0.04 × 10²¹ V/m² where it is small."]}, "run_times": {"this_property": ["r²SCAN+rVV10 single point with electric field gradients (13 atoms, 8×8×8 k-mesh): 18 s on 16 vCPUs (AMD EPYC).", "r²SCAN+rVV10 single point with electric field gradients (13 atoms, 6×6×6 k-mesh): 53 s on 4 vCPUs (Intel Xeon).", "Together these used 8.3 vCPU-minutes."]}}